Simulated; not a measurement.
{"material": "amorphous Zr₅₁Ti₄₉ oxide", "nominal_atomic_percent": {"O": 66.67, "Ti": 16.33, "Zr": 17.0}, "how_its_cells_were_made": "The learned potential PET-MAD-S 1.6 cooled 6 melts of about 100 atoms (starting temperature 3400 to 4100 K) at 76 to 90 K/ps, with its pressure corrected to DFT's, to 45% of their starting temperature, and then to 300 K in a few ps. VASP, in r²SCAN+rVV10 without spin, then relaxed each glass's atoms and volume at 0 K. Springs kept the hot anions from pairing. So fast a quench leaves more disorder than a real glass has, and the composition may really crystallise or unmix.", "cell": "Number 1 of 6. One cell's values scatter about the glass's.", "atoms_in_the_cell": {"O": 66, "Ti": 16, "Zr": 17}, "structure": {"method": "A learned potential's quench, last relaxed in r²SCAN+rVV10 by our DFT code.", "cubic_cell_side_angstrom": 10.485, "positions_angstrom": {"O": [[7.02, 0.73, 7.0], [6.61, 5.41, 8.56], [7.12, 8.97, 0.88], [7.37, 5.73, 3.4], [4.09, 8.34, 1.06], [3.94, 7.12, 4.21], [2.4, 4.43, 10.42], [6.69, 8.5, 5.9], [10.44, 5.17, 10.11], [3.0, 6.93, 8.64], [4.53, 10.03, 3.32], [0.18, 0.84, 2.82], [1.36, 4.46, 7.63], [4.78, 6.79, 6.6], [5.04, 4.81, 4.07], [7.9, 6.21, 0.13], [2.1, 9.6, 4.38], [2.29, 4.05, 2.77], [9.76, 0.12, 5.1], [1.63, 7.0, 0.35], [1.2, 7.33, 3.67], [9.98, 5.16, 5.36], [4.69, 4.54, 9.66], [6.26, 9.26, 8.62], [9.09, 5.07, 7.85], [10.36, 0.03, 10.45], [8.87, 9.13, 2.62], [4.84, 2.21, 8.59], [4.29, 4.17, 6.86], [7.71, 3.23, 4.41], [10.05, 2.49, 8.98], [4.43, 0.04, 9.77], [1.25, 10.03, 7.01], [6.98, 3.18, 6.88], [9.82, 6.15, 2.24], [9.49, 8.2, 0.33], [7.36, 0.5, 4.6], [5.72, 0.45, 1.39], [2.13, 5.08, 5.19], [0.44, 7.91, 8.69], [2.96, 6.26, 2.12], [1.39, 9.13, 1.89], [7.78, 0.77, 10.06], [4.72, 1.27, 5.97], [0.38, 2.95, 4.14], [2.92, 1.63, 3.87], [7.42, 3.69, 1.54], [2.0, 2.15, 9.21], [8.36, 7.86, 7.81], [9.47, 2.78, 6.33], [9.3, 0.23, 7.87], [7.18, 5.89, 6.06], [2.02, 9.63, 9.45], [2.82, 1.64, 1.37], [5.62, 2.21, 3.64], [8.1, 1.04, 2.07], [1.66, 2.03, 6.42], [9.74, 8.11, 5.26], [5.33, 7.34, 9.68], [5.11, 2.72, 1.19], [0.43, 3.24, 1.31], [1.72, 7.31, 6.43], [5.52, 5.59, 1.3], [6.53, 8.01, 3.17], [7.05, 3.1, 9.65], [3.66, 9.6, 7.07]], "Ti": [[8.44, 4.61, 6.28], [0.49, 6.73, 5.18], [6.87, 1.96, 0.81], [8.78, 10.08, 0.72], [5.43, 9.15, 10.42], [4.26, 1.37, 2.62], [2.08, 8.56, 7.86], [0.88, 3.81, 9.28], [5.57, 3.89, 8.02], [6.35, 1.88, 5.42], [6.56, 4.9, 0.04], [1.4, 2.31, 2.49], [3.31, 5.29, 3.71], [0.7, 3.47, 5.9], [0.91, 8.65, 0.14], [6.6, 4.12, 3.15]], "Zr": [[3.75, 6.37, 0.11], [0.18, 9.34, 3.67], [2.74, 0.5, 5.65], [0.71, 0.67, 8.64], [6.32, 7.31, 7.8], [3.12, 8.41, 2.88], [9.4, 6.69, 9.13], [6.66, 9.98, 2.92], [0.98, 5.3, 1.51], [8.25, 1.98, 8.24], [5.95, 6.85, 4.73], [5.12, 0.24, 7.88], [3.66, 2.71, 10.22], [8.44, 9.46, 6.42], [3.05, 5.74, 7.01], [8.15, 7.16, 1.94], [9.23, 1.71, 4.03]]}}, "density": {"method": "The volume that VASP's r²SCAN+rVV10 gave after the learned potential's quench.", "known_error": "It was 4% from the measured density (root mean square) in 45 oxide glasses and dense films.", "g_per_cm3": 4.86}, "thermal_conductivity": {"method": "Calculated by the harmonic theory of Allen and Feldman, in r²SCAN+rVV10 without spin, by our plane-wave PAW DFT code. That relaxed the cell's atoms again at its volume, to 0.003 eV/Å, and found its force constants by perturbation theory, at 500 eV and Γ. They were interpolated to 4×4×4 wavevectors, with the long-ranged forces of the Born charges. A mode's diffusivity sums its couplings to the others by the heat flux, and we gave that sum's delta function a Gaussian's standard deviation of 1.2 meV, which is four spacings of the lower half of the modes. The modes have Bose–Einstein statistics, and the structure is frozen at every temperature. Anharmonicity, the long free paths of sound waves, any electrons' heat and a film's interfaces are left out.", "known_error": "It usually reads low, and it failed its check on films. For about 55 bulk oxide glasses at room temperature, it gave a median 0.8 of the measured value, and 0.65 to 1.1 for eight in ten. About a quarter of those were measured as diffusivities, which we multiplied by our own heat capacities. For 19 oxide and nitride films the median was 0.8 too, but that range was 0.5 to 1.6, and it predicted the changes between one laboratory's films no better than assuming none. In–Zn and In–Ga–Zn oxides read 0.45 to 0.75, and no oxide of Hf or Zr could be checked. Other temperatures are nearly unchecked, and the cold values can be much lower still, as Si₃N₄'s was at 100 K.", "at_300_k_w_per_m_k": 1.13, "along_x_y_and_z_at_300_k_w_per_m_k": [1.18, 1.13, 1.08], "by_temperature_w_per_m_k": {"100 K": 0.492, "150 K": 0.732, "200 K": 0.91, "250 K": 1.04, "300 K": 1.13, "400 K": 1.24, "500 K": 1.31, "600 K": 1.34}}, "dielectric_response": {"method": "Perturbation theory in r²SCAN+rVV10 by our DFT code, on a shifted 2×2×2 mesh, with the ions' part from the harmonic modes at Γ. One soft mode can dominate that part in a cell.", "known_error": "These weren't themselves checked against measurements. In 356 oxide cells both constants were a median 2% above those of a method in VASP, whose static constant erred by about 25% against measured oxides. That one was 1.6 to 1.8 times too high for five of nine films with much La or Zr, and only 0.4 to 0.6 of the four highest measured constants, those of Nb₂O₅, SrTa₂O₆, LaLuO₃ and a bismuth borate.", "electronic_dielectric_constant": 5.19, "static_dielectric_constant": 26.5, "mean_born_charges_e": {"O": -2.6, "Ti": 4.98, "Zr": 5.42}}, "run_times": ["r²SCAN+rVV10 relaxation, perturbation theory with a field and Allen–Feldman sums in our DFT code (99 atoms): 492 s on 16 vCPUs (AMD EPYC)."]}